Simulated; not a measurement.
{"formula": "OsGe2", "space_group": "C2/m", "property": "relaxed structure and ground state", "method": {"name": "BLYP", "program": "dft", "in_general": "The crystal is relaxed with density functional theory in a plane-wave PAW code, using BLYP, a GGA functional, with spin. DFT starts from a learned potential's guess (PET-MAD or PET-OMat) where that lies near the starting structure, and from the starting structure too where the guess goes far. A few collinear magnetic orders are tried wherever a moment survives, and the relaxation keeps the starting symmetry unless such an order lowers it. All this is at 0 K, for perfectly ordered crystals, without zero-point energy, spin–orbit coupling, a Hubbard U or long-range dispersion forces."}, "structure": {"cell": {"a": 9.224, "b": 3.232, "c": 7.899, "beta": 119.28}, "sites": [["Os", "4i", 0.1547, 0, 0.2022], ["Ge", "4i", 0.146, 0, 0.5352], ["Ge", "4i", 0.4008, 0, 0.11]], "relaxed_in": "BLYP", "starting_structure": "a calculated one from the Materials Project", "before_relaxation": {"space_group": "C2/m", "cell": {"a": 9.001, "b": 3.114, "c": 7.716, "beta": 119.21}, "sites": [["Os", "4i", 0.1547, 0, 0.2014], ["Ge", "4i", 0.1439, 0, 0.532], ["Ge", "4i", 0.3987, 0, 0.1086]]}}, "values": {"volume_Å3_per_atom": 17.12, "density_g_per_cm3": 10.85, "formation_energy_eV_per_atom": 0.081, "band_gap_eV": 0.0, "magnetic_order": "none"}, "notes_on_the_results": {"notes": ["Relaxed OsGe₂: space group C2/m, 6 atoms in the primitive cell, 17.12 Å³ per atom, 10.85 g/cm³", "Neighbours: Os has 8 Ge at 2.56 to 2.78 Å and 1 Os at 3.07 Å. Ge1 has 3 Ge (1 at 2.47 and 2 at 2.77 Å) and 3 Os (2 at 2.56 and 1 at 2.67 Å). Ge2 has 5 Os (2 at 2.64, 1 at 2.70 and 2 at 2.78 Å) and 3 Ge (2 at 2.94 and 1 at 3.08 Å).", "Formation energy: 0.081 eV per atom, from hcp Os (space group P6_3/mmc) and Ge (space group Fd-3m).", "Magnetism: no moments. No lower state came from starting with parallel spins.", "Band gap (BLYP): none, as the valence and conduction bands overlap, by at least 0.14 eV. The density of states at the Fermi level, averaged over about 0.1 eV, is 0.15 per eV per atom."]}, "run_times": {"this_calculation": ["BLYP single point, 5 runs (6 atoms): from 5 s (384 k-points, light settings) to 11 s (810 k-points) on 4 vCPUs (AMD EPYC), summing to 37 s.", "BLYP relaxation (6 atoms, 450 k-points, 7 steps): 14 s on 4 vCPUs (AMD EPYC).", "BLYP single point with band energies, 2 runs (6 atoms, 480 k-points): 5 s (bands at 516 k-points) and 12 s (bands at 2,124 k-points) on 16 vCPUs (AMD EPYC).", "BLYP single point with band energies (6 atoms, 480 k-points, bands at 24 k-points): 11 s on 4 vCPUs (AMD EPYC).", "Together these used 8.7 vCPU-minutes."]}}